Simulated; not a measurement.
{"series": "Ru(acac)(CO)* → Ru(acac)* + CO* (acac is acetylacetonate, C5H7O2), on the clean faces of conductors", "what_changes": "the face", "about": "These values are gathered from the members' own records, and the series may have further members that aren't given here. A pair of members is compared in the methods that have both. The methods disagree on it if two put it in opposite orders, each by more than any stated margin, and it's otherwise too close to tell if one is within that margin. Signs are counted likewise. A percentage is null where the mean size is within the margin. Agreement between methods doesn't show that they're right.", "quantities": [{"quantity": "the reaction's energy, in eV", "methods_and_checks": ["Plane-wave PAW DFT. rev-vdW-DF2 made the structures and vibrations, from starts that learned potentials proposed, and r²SCAN+rVV10, optB88-vdW and RPBE are single points on those structures. optB88-vdW is close kin to rev-vdW-DF2, so their agreement shows little, and RPBE has no dispersion, so it binds large fragments too weakly. A star marks what is adsorbed. Each fragment is alone in its cell on a clean face, where a film that grows is crowded and rough. Energies are electronic, with no zero-point energy unless they say so. Against 9 binding energies of H, O and small molecules on Ru, Rh and Ir, derived from measurements, the mean absolute error was 0.33 eV (29% of the mean size) in rev-vdW-DF2, 0.49 (43%) in r²SCAN+rVV10, 0.33 (29%) in optB88-vdW and 0.29 (25%) in RPBE. In rev-vdW-DF2, all of them were too strong. RPBE's error is mostly that of NH₃ and two alkanes, which it binds too weakly or not at all. In rev-vdW-DF2, 7 differences between them of over 0.2 eV (0.61 on average) were 25% off, and 100% had the right sign. So rev-vdW-DF2 missed our pass mark (0.2 eV and 25%, with differences under 50% off and 85% right in sign). Trends between faces are barely tested. No measured case had a halogen, a precursor or a large ligand, or was on Mo or a compound. In all 26 whole reactions that were checked against tabulated enthalpies (of metal halides, carbonyls and RuO₄), all four methods put the way from the gaseous precursor to the film too far uphill, by a mean 1.6 to 1.9 eV a molecule (47% to 57% of the mean size). Their spread doesn't show this error, and how it's shared among the steps is unknown."], "members": [{"member": "CsCl-type RuSi(110)", "rev-vdW-DF2": 0.49, "r²SCAN+rVV10": 0.55, "optB88-vdW": 0.45, "RPBE": -0.34}, {"member": "Ru(0001)", "rev-vdW-DF2": 0.16, "r²SCAN+rVV10": 0.18, "optB88-vdW": 0.14, "RPBE": 0.0}, {"member": "Ru(10-11)", "rev-vdW-DF2": 0.08, "r²SCAN+rVV10": 0.18, "optB88-vdW": 0.0, "RPBE": -0.01}, {"member": "Ru(10-15)", "rev-vdW-DF2": -0.11, "r²SCAN+rVV10": -0.19, "optB88-vdW": -0.06, "RPBE": 0.19}, {"member": "RuAl(100)", "rev-vdW-DF2": 1.5, "r²SCAN+rVV10": 1.76, "optB88-vdW": 1.43, "RPBE": 1.17}, {"member": "RuAl(110)", "rev-vdW-DF2": -0.03, "r²SCAN+rVV10": 0.06, "optB88-vdW": -0.08, "RPBE": -0.27}], "agreement": {"margin": 0.05, "all methods but RPBE": {"on_each_member's_sign": {"agree": 4, "disagree": 1, "too_close_to_tell": 1}, "on_each_pair's_order": {"agree": 13, "disagree": 0, "too_close_to_tell": 2}}, "all methods": {"on_each_member's_sign": {"agree": 1, "disagree": 3, "too_close_to_tell": 2}, "on_each_pair's_order": {"agree": 7, "disagree": 7, "too_close_to_tell": 1}}, "r²SCAN+rVV10 against rev-vdW-DF2": {"on_each_member's_sign": {"agree": 5, "disagree": 0, "too_close_to_tell": 1}, "on_each_pair's_order": {"agree": 14, "disagree": 0, "too_close_to_tell": 1}, "mean_difference": 0.075, "mean_absolute_difference_as_percent_of_the_mean_size": 25.7, "mean_absolute_difference_in_changes_between_members_as_percent_of_their_mean_size": 20.3}, "optB88-vdW against rev-vdW-DF2": {"on_each_member's_sign": {"agree": 4, "disagree": 0, "too_close_to_tell": 2}, "on_each_pair's_order": {"agree": 14, "disagree": 0, "too_close_to_tell": 1}, "mean_difference": -0.035, "mean_absolute_difference_as_percent_of_the_mean_size": 13.1, "mean_absolute_difference_in_changes_between_members_as_percent_of_their_mean_size": 8.4}, "RPBE against rev-vdW-DF2": {"on_each_member's_sign": {"agree": 1, "disagree": 2, "too_close_to_tell": 3}, "on_each_pair's_order": {"agree": 7, "disagree": 7, "too_close_to_tell": 1}, "mean_difference": -0.225, "mean_absolute_difference_as_percent_of_the_mean_size": 82.3, "mean_absolute_difference_in_changes_between_members_as_percent_of_their_mean_size": 66.6}}}, {"quantity": "the barrier, as the rise from the reactants to the highest of them, the top and the products, in eV", "methods_and_checks": ["Plane-wave PAW DFT. rev-vdW-DF2 made the structures and vibrations, from starts that learned potentials proposed, and r²SCAN+rVV10, optB88-vdW and RPBE are single points on those structures. optB88-vdW is close kin to rev-vdW-DF2, so their agreement shows little, and RPBE has no dispersion, so it binds large fragments too weakly. A star marks what is adsorbed. Each fragment is alone in its cell on a clean face, where a film that grows is crowded and rough. Energies are electronic, with no zero-point energy unless they say so. Against 15 barriers of small molecules on Ru, Rh, Ir and NiAl, derived from measurements (three are those of functionals that match molecular beams, one of them RPBE), the mean absolute error was 0.41 eV (46% of the mean size) in rev-vdW-DF2, 0.50 (55%) in r²SCAN+rVV10, 0.35 (39%) in optB88-vdW and 0.16 (18%) in RPBE. On average rev-vdW-DF2 put the 7 from the gas 0.56 eV (77%) too low, the 5 splittings on the surface 0.29 eV (31%) too low and the 3 recombinations 0.28 eV (22%) too high. In rev-vdW-DF2, 29 differences between them of over 0.2 eV (0.87 on average) were 58% off, and 86% had the right sign. So rev-vdW-DF2 missed our pass mark (0.2 eV and 25%, with differences under 50% off and 85% right in sign). RPBE met it. Trends between faces are barely tested. No measured case had a halogen, a precursor or a large ligand, or was on Mo or a silicide. In all 26 whole reactions that were checked against tabulated enthalpies (of metal halides, carbonyls and RuO₄), all four methods put the way from the gaseous precursor to the film too far uphill, by a mean 1.6 to 1.9 eV a molecule (47% to 57% of the mean size). Their spread doesn't show this error, and how it's shared among the steps is unknown."], "members": [{"member": "CsCl-type RuSi(110)", "rev-vdW-DF2": 0.9, "r²SCAN+rVV10": 1.03, "optB88-vdW": 0.81, "RPBE": 0.42}, {"member": "Ru(0001)", "rev-vdW-DF2": 0.18, "r²SCAN+rVV10": 0.18, "optB88-vdW": 0.27, "RPBE": 0.83}, {"member": "Ru(10-11)", "rev-vdW-DF2": 0.5, "r²SCAN+rVV10": 0.57, "optB88-vdW": 0.46, "RPBE": 0.43}, {"member": "Ru(10-15)", "rev-vdW-DF2": 0.17, "r²SCAN+rVV10": 0.17, "optB88-vdW": 0.14, "RPBE": 0.19}, {"member": "RuAl(100)", "note": "On a rigid slab the saddle has no imaginary mode, so its lowest one is left out of the rates. ", "rev-vdW-DF2": 2.3, "r²SCAN+rVV10": 2.52, "optB88-vdW": 2.37, "RPBE": 2.35}, {"member": "RuAl(110)", "rev-vdW-DF2": 0.52, "r²SCAN+rVV10": 0.59, "optB88-vdW": 0.5, "RPBE": 0.4}], "agreement": {"margin": 0.05, "all methods but RPBE": {"on_each_member's_sign": {"agree": 6, "disagree": 0}, "on_each_pair's_order": {"agree": 13, "disagree": 0, "too_close_to_tell": 2}}, "all methods": {"on_each_member's_sign": {"agree": 6, "disagree": 0}, "on_each_pair's_order": {"agree": 8, "disagree": 3, "too_close_to_tell": 4}}, "r²SCAN+rVV10 against rev-vdW-DF2": {"on_each_member's_sign": {"agree": 6, "disagree": 0}, "on_each_pair's_order": {"agree": 13, "disagree": 0, "too_close_to_tell": 2}, "mean_difference": 0.0817, "mean_absolute_difference_as_percent_of_the_mean_size": 10.7, "mean_absolute_difference_in_changes_between_members_as_percent_of_their_mean_size": 11.6}, "optB88-vdW against rev-vdW-DF2": {"on_each_member's_sign": {"agree": 6, "disagree": 0}, "on_each_pair's_order": {"agree": 13, "disagree": 0, "too_close_to_tell": 2}, "mean_difference": -0.00333, "mean_absolute_difference_as_percent_of_the_mean_size": 7.4, "mean_absolute_difference_in_changes_between_members_as_percent_of_their_mean_size": 9.7}, "RPBE against rev-vdW-DF2": {"on_each_member's_sign": {"agree": 6, "disagree": 0}, "on_each_pair's_order": {"agree": 8, "disagree": 3, "too_close_to_tell": 4}, "mean_difference": 0.00833, "mean_absolute_difference_as_percent_of_the_mean_size": 30.4, "mean_absolute_difference_in_changes_between_members_as_percent_of_their_mean_size": 48.7}}}]}